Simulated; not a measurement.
{"fragment": "HCl", "formula": "HCl", "face": "CoSi₂(110)", "about": "Part of a network of reactions for the thermal atomic layer deposition of CoSi2 on itself. The slab was cut from the crystal at rev-vdW-DF2's lattice (a = 5.349 Å), and is 7.6 Å thick, with its lowest 60% of atoms held and Co and Si outermost. In rev-vdW-DF2 its surface energy is 16% above that of the lowest face that was tried, (111), at chemical potentials midway between those of the film's equilibria with its two neighbouring solids. In rev-vdW-DF2's tests of this slab with Cl, CO and an adatom, a finer k-mesh than the energies' moved an energy of adsorption by up to 0.03 eV (1.8%), a wider cell (where the site was the same) by 0.02 eV (1.3%), and more held layers by 0.03 eV (1.8%), where the percentages are of those energies' mean size.", "method": "Plane-wave PAW DFT. rev-vdW-DF2 made the structures and vibrations, from starts that learned potentials proposed, and r²SCAN+rVV10, optB88-vdW and RPBE are single points on those structures. optB88-vdW is close kin to rev-vdW-DF2, so their agreement shows little, and RPBE has no dispersion, so it binds large fragments too weakly. A star marks what is adsorbed. Each fragment is alone in its cell on a clean face, where a film that grows is crowded and rough. Energies are electronic, with no zero-point energy unless they say so. The slab is Co30Si60, with its lowest 54 atoms held, in a cell of 1.21 nm² by 25 Å, with a dipole correction. Its k-mesh is 2×2 shifted for structures and 3×3 shifted for energies, which are extrapolated from a Gaussian smearing of 0.2 eV. Each energy had a search for lower electronic states. rev-vdW-DF2's also tested for a magnet, and the other methods have spin only where it found one. Free molecules and solids were relaxed in rev-vdW-DF2 too, in cells and meshes of their own, and each method has one cutoff for them and the slab. Atoms count as bonded within 1.22 times the sum of their covalent radii plus 0.1 Å, and hollows of different stacking aren't told apart. Wavenumbers are with the slab held still, so by the reduced mass the stretch of a bond to one of its atoms is too low, by up to about half where that atom is much the lighter.", "search": "The learned potential PET-MAD relaxed 32 starts, which were made by docking it at random sites. It then tried 16 changes to the lowest. Another learned potential relaxed 48 more starts. DFT relaxed 5 of the proposed structures.", "known_errors": ["Against 9 binding energies of H, O and small molecules on Ru, Rh and Ir, derived from measurements, the mean absolute error was 0.33 eV (29% of the mean size) in rev-vdW-DF2, 0.49 (43%) in r²SCAN+rVV10, 0.33 (29%) in optB88-vdW and 0.29 (25%) in RPBE. In rev-vdW-DF2, all of them were too strong. RPBE's error is mostly that of NH₃ and two alkanes, which it binds too weakly or not at all. In rev-vdW-DF2, 7 differences between them of over 0.2 eV (0.61 on average) were 25% off, and 100% had the right sign. So rev-vdW-DF2 missed our pass mark (0.2 eV and 25%, with differences under 50% off and 85% right in sign). Trends between faces are barely tested. No measured case had a halogen, a precursor or a large ligand, or was on Mo or a compound.", "A random 75 early fragments were searched again, about three times as hard and from another seed. In rev-vdW-DF2 that found a state over 0.1 eV lower (3% of a mean formation energy) in 6 of them, by at most 0.8 eV. The larger ones among them had had about 50 to 65 starts on PET-MAD, where later ones have 112."], "first_starts_that_became_something_else_on_PET-MAD": {"Cl* + H*": 2}, "adsorption_energy_eV": {"reaction": "HCl(g) → HCl*", "rev-vdW-DF2": -0.28, "r²SCAN+rVV10": -0.34, "optB88-vdW": -0.31, "RPBE": 0.08, "range": "0.42 eV, 166% of their mean size (0.06 eV without RPBE)", "signs": "differ, but only by RPBE's"}, "desorption": {"about": "Whole, by detailed balance with an ideal gas, assuming that every collision sticks with no barrier, on 15 sites a nm². It may react sooner. The adsorbate's atoms vibrate harmonically on a rigid slab, with imaginary modes and those under 50 cm⁻¹ raised to that, which understates the entropy of what is loosely bound.", "°C": [200, 300, 400], "rev-vdW-DF2_zero_point_change_on_adsorbing_eV": 0.04, "free_energy_of_adsorption_at_10_Pa_eV": {"rev-vdW-DF2": [0.71, 0.9, 1.09], "r²SCAN+rVV10": [0.64, 0.83, 1.03], "optB88-vdW": [0.67, 0.87, 1.06]}, "log10_rate_constant_per_s": {"rev-vdW-DF2": [11.7, 12.0, 12.2], "r²SCAN+rVV10": [10.9, 11.4, 11.7], "optB88-vdW": [11.3, 11.7, 12.0], "range": [0.8, 0.6, 0.5]}, "unbound_at_this_structure_or_too_weakly_bound_for_a_rate_in": ["RPBE"]}, "in_rev-vdW-DF2": {"bonded": "Cl to 1 Co", "bonds_to_the_slab_Å": {"Cl1–Co(s)": [2.54]}, "own_bonds_Å": {"Cl1–H2": 1.3}, "bader_charge_e": 0.03, "bader_charges_e": {"Cl1": -0.26, "H2": 0.29}, "work_function_eV": {"clean": 5.09, "with_it": 4.73}, "d_band_centre_of_the_bonded_atoms_when_clean_eV": -1.17, "largest_move_of_a_slab_atom_Å": 0.12, "wavenumbers_cm-1": "52 68 99 111 380 2738", "poses_and_their_eV_above_it_on_the_structures_mesh": [["Cl to 1 Co", 0.0], ["no bond to the slab", 0.05]], "structure_Å": "Cl1 0.00 0.00 2.65; H2 -1.27 0.15 2.88; Co(s) 0.02 0.03 0.12"}, "run_times": ["a search for a fragment's poses with the learned potential PET-MAD (92 atoms): 136 s on 16 vCPUs (AMD EPYC).", "relaxations with a learned potential, and not DFT (92 atoms): 5 s on one shared H100.", "rev-vdW-DF2 relaxation of a slab, 6 runs (90 to 92 atoms): 25 to 526 s each on 16 vCPUs (AMD EPYC, Intel Xeon).", "rev-vdW-DF2 single point on a slab, with a search for lower electronic states, 4 runs (90 to 92 atoms): 59 to 470 s each on 16 vCPUs (AMD EPYC, Intel Xeon).", "r²SCAN+rVV10 single point on a slab, with a search for lower electronic states, 2 runs (90 to 92 atoms): 132 to 294 s each on 16 vCPUs (AMD EPYC, Intel Xeon).", "optB88-vdW single point on a slab, with a search for lower electronic states, 2 runs (90 to 92 atoms): 154 to 168 s each on 16 vCPUs (Intel Xeon).", "RPBE single point on a slab, with a search for lower electronic states, 2 runs (90 to 92 atoms): 38 to 144 s each on 16 vCPUs (AMD EPYC, Intel Xeon).", "rev-vdW-DF2 force constants of an adsorbate by finite differences in the DFT code (92 atoms): 150 s on 16 vCPUs (AMD EPYC)."]}